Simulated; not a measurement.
{"material": "amorphous B₆₉Ca₁₇Al₁₄ oxide", "family": "silicate glasses and oxynitrides", "design": {"base": "B", "second": "Ca", "second_percent": 17, "third": "Al", "third_percent": 14, "fourth": null, "fourth_percent": 0, "nitrogen": 0}, "nominal_atomic_percent": {"Al": 5.8, "B": 28.57, "Ca": 7.04, "O": 58.59}, "method": "The learned potential PET-MAD-S 1.6 cooled 6 melts of about 99 atoms (starting temperature 2700 to 3200 K) at 75 to 87 K/ps, with its pressure corrected to DFT's, to 45% of their starting temperature, and then to 300 K in a few ps. r²SCAN+rVV10 then relaxed each glass's atoms and volume at 0 K. Springs kept the hot anions from pairing. So fast a quench leaves more disorder than a real glass has, and the composition may really crystallise or unmix. VASP then calculated the cells in r²SCAN+rVV10 at one k-point, without spin. A cell counts as relaxed if no force is over 0.15 eV/Å. A learned potential proposes how the ions follow a strain or a field, and directions in which it slides are pinned. That can leave one cell's modulus a fifth too high. The moduli are Voigt's averages, an upper bound. Neighbours are counted within 1.32 times the cation's usual distance to its three nearest anions, and their means are over the cations. The mean bond length averages each kind of bond's median. The formation energy is from the elements' crystals and molecules, whose runs had their own cutoff and k-meshes, with no correction. The electrons' responses are plain r²SCAN's. The spectrum is of independent electrons on a finer mesh, with the empty bands raised by HSE06's shift. Tauc's line is fitted where α is 30,000 to 200,000 per cm, and no gap is given where it ends well below the cells' lowest transitions. The index is at 633 nm, from ε∞ in a finite field, with that spectrum's dispersion.", "check_against_measurements": {"summary": "Against measurements on dense films and bulk glasses of oxides and oxynitrides, this method's mean error, and its root-mean-square error in a change, were: density 1% low and 5% (45 cases); Young's modulus 18% low and 21% (29 cases); index 1% high and 3% (34 cases); dielectric constant κ 3% low and 37% (76 cases); Tauc gap 13% low and 23% (31 cases, and 1 with no value). Over amorphous materials of all sorts, they were 1% high and 2% for 50 bond lengths, and 1% high and 13% for 53 coordination numbers. No formation energy or thermal conductivity was compared.", "properties": {"density": {"bar": "met", "least_change_taken_as_resolved": "12%"}, "Young's modulus": {"bar": "missed, with an error in a change of 21% (23% among films), against a bar of 11% and 64% for predicting no change", "least_change_taken_as_resolved": "26%"}, "refractive index": {"bar": "missed, with an error in a change of 4.1% among films, against a bar of 3.5% and 19% for predicting no change", "least_change_taken_as_resolved": "7%"}, "dielectric constant κ": {"bar": "missed, with an error in a change of 37% (45% among films), against a bar of 15% and 90% for predicting no change", "least_change_taken_as_resolved": "57%"}, "Tauc gap": {"bar": "missed, with an error in a change of 23%, against a bar of 9% and 39% for predicting no change", "least_change_taken_as_resolved": "26%"}, "mean bond length": {"bar": "missed, with an error in a change of 2.7% among films, against a bar of 2% and 22% for predicting no change", "least_change_taken_as_resolved": "4%"}, "mean coordination number": {"bar": "missed, with an error in a change of 13% (15% among films), against a bar of 10% and 69% for predicting no change", "least_change_taken_as_resolved": "17%"}}}, "density_g_per_cm3": {"mean": 2.395, "standard_error": 0.025, "cells": 6}, "youngs_modulus_gpa": {"mean": 56.178, "standard_error": 3.581, "cells": 6}, "refractive_index": {"mean": 1.571, "standard_error": 0.005, "cells": 4}, "static_dielectric_constant": {"mean": 5.957, "standard_error": 0.13, "cells": 4}, "tauc_gap_ev": {"mean": 7.127, "standard_error": 0.061, "cells": 4}, "mean_coordination": {"mean": 3.878, "standard_error": 0.053, "cells": 6}, "mean_bond_length_angstrom": {"mean": 1.748, "standard_error": 0.008, "cells": 6}, "formation_energy_ev_per_atom": {"mean": -2.796, "standard_error": 0.009, "cells": 6}, "reuss_lower_bound_on_youngs_modulus_gpa": 45.807, "neighbours": {"Al": {"O": {"number": 4.265, "median_distance_angstrom": 1.766}}, "B": {"O": {"number": 3.094, "median_distance_angstrom": 1.379}}, "Ca": {"O": {"number": 6.738, "median_distance_angstrom": 2.424}}, "O": {"Al": {"number": 0.417, "median_distance_angstrom": 1.766}, "B": {"number": 1.511, "median_distance_angstrom": 1.379}, "Ca": {"number": 0.813, "median_distance_angstrom": 2.424}}}, "spectrum": {"note": "Near and below the gap it includes the defect states that so fast a quench leaves.", "photon_energy_ev": [6.1, 6.6, 7.1, 7.6, 8.1, 8.6, 9.1, 9.6, 10.1], "epsilon_2": [0.001, 0.009, 0.037, 0.114, 0.336, 0.763, 1.363, 1.972, 2.42]}, "notes_on_the_results": {"remarks": ["HSE06's highest filled and lowest empty levels at Γ, which may be a defect's, lie 6.33, 6.52, 6.64, 6.06 eV apart in the cells. It puts the six levels on each side of the gap 1.20 eV further apart, on average, than r²SCAN does.", "Tauc's line is fitted to the cells' mean r²SCAN spectrum of independent electrons, raised by that much, where α is 30,000 to 200,000 cm⁻¹. α first reaches 10,000 cm⁻¹ at 7.20 eV and 100,000 cm⁻¹ at 8.30 eV.", "The cells' own indices are 1.573, 1.572, 1.581, 1.557, and those cells' mean density is 2.382 g/cm³."]}, "run_times": ["melt and quench on the learned potential PET-MAD-S 1.6 (with VASP's single points, to correct its pressure), 6 runs (99 atoms): 6,336 to 8,714 s each on 4 vCPUs (AMD EPYC).", "r²SCAN+rVV10 relaxation in VASP, 6 runs (99 atoms): 260 to 1,343 s each on 16 vCPUs (AMD EPYC, Intel Xeon).", "r²SCAN response to a field in VASP, 4 runs (99 atoms): 798 to 1,464 s each on 16 vCPUs (AMD EPYC, Intel Xeon).", "r²SCAN+rVV10 force constants in VASP, 4 runs (99 atoms): 503 to 1,087 s each on 16 vCPUs (AMD EPYC, Intel Xeon).", "r²SCAN+rVV10 elastic constants in VASP, 6 runs (99 atoms): 670 to 1,272 s each on 16 vCPUs (AMD EPYC, Intel Xeon).", "HSE06 levels in VASP, 4 runs (99 atoms): 97 to 165 s each on 16 vCPUs (AMD EPYC).", "r²SCAN optical spectrum in VASP, 4 runs (99 atoms): 512 to 761 s each on 16 vCPUs (AMD EPYC)."]}